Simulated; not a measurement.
{"material": "amorphous Y₀.₉Hf₀.₁O₁.₅₅ on SiGe₃", "family": "amorphous insulators on silicon, germanium and other cubic channels", "design": {"channel": "SiGe3", "host": "Y", "guest": "Hf", "share": 0.1, "nitrogen": 0}, "what": "one cell of amorphous Y₀.₉Hf₀.₁O₁.₅₅", "formula": "Hf4Y36O62", "method": "Quenched from the melt with the learned potential PET-MAD, which also gave the vibrations, and relaxed with its cell in r²SCAN (our DFT code). The gap with vibrations is from one snapshot, so its difference from the gap at rest is noisy. A gap is at Γ. It passes over one filled level for every 20 anions, and up to as many empty ones that are spread over fewer than ten atoms. The optical permittivity is from r²SCAN in VASP.", "check_against_measurements": {"summary": "This method failed its check, against internal photoemission from one group on 12 channels and photoemission from seven groups on silicon. Between channels, a change in the insulator's conduction edge over the channel's valence edge was 0.68 eV off (root mean square), where 0.5 was allowed and predicting no change gives 0.70. A change of insulator was 0.69 eV off for electrons, against 0.64, and 0.87 for holes, against 0.92. Without silica, both were about twice as far off as predicting no change. Against internal photoemission, the conduction edges of insulators other than silica lay 0.5 eV too low on silicon, on average, and 0.5 eV too high on germanium. Barriers for holes were 0.7 eV too high on average, and Al₂O₃'s and HfO₂'s on silicon 0.9 to 2.3 eV too high. Nine of the alloy channels weren't compared, SiGe among them. The channel's gap, which the barrier for electrons subtracts, is unchecked, as are the density, the permittivity and the bonds.", "properties": {}}, "caveats": ["By our own rule, a cell is partly crystallised if its cations' strongest Bragg peak is over half a perfect crystal's. Glassy ones have 0.15 to 0.4 of it, and some lie between.", "The hybrid's gaps of these glasses can miss those of real films by about 2 eV either way. Silica's is 9.9 eV against a measured 8.9 (Afanas'ev and Stesmans, 2000)."], "quench_ps": 13.8, "partly_crystallised": false, "density_g_cm3": 5.204, "optical_permittivity_zz": 3.697, "gap_ev": {"r2scan": 4.075, "hse06": 5.049, "dielectric_dependent_pbe0": 5.965, "dielectric_dependent_pbe0_with_vibrations": 5.758}, "cations": {"Hf": {"anions_around": 6.0, "median_bond_angstrom": 2.095}, "Y": {"anions_around": 6.028, "median_bond_angstrom": 2.271}}, "largest_force_left_ev_angstrom": 0.029, "structure_from_learned_potential": {"lattice_angstrom": [[11.644, 0.0, 0.0], [0.0, 11.644, 0.0], [0.0, 0.0, 11.644]], "sites_fractional": [["Hf", 0.9875, 0.3485, 0.4289], ["O", 0.867, 0.4651, 0.3577], ["Y", 0.8141, 0.3713, 0.7005], ["Y", 0.6901, 0.3614, 0.3216], ["Y", 0.8874, 0.1384, 0.8783], ["O", 0.4904, 0.8694, 0.0409], ["O", 0.0058, 0.6943, 0.8559], ["Y", 0.0583, 0.8524, 0.3849], ["O", 0.8112, 0.0301, 0.4912], ["O", 0.4916, 0.0368, 0.2006], ["O", 0.0316, 0.7127, 0.5278], ["Y", 0.4424, 0.0081, 0.6526], ["O", 0.935, 0.6793, 0.1118], ["O", 0.6892, 0.6971, 0.4739], ["O", 0.8468, 0.279, 0.5127], ["Y", 0.951, 0.1108, 0.5853], ["Y", 0.1973, 0.1108, 0.415], ["Y", 0.1629, 0.967, 0.1186], ["Hf", 0.1591, 0.5883, 0.466], ["Y", 0.4394, 0.1925, 0.1102], ["O", 0.2904, 0.2947, 0.0438], ["Y", 0.4799, 0.0731, 0.3789], ["O", 0.8762, 0.7912, 0.3553], ["O", 0.428, 0.5188, 0.7663], ["Y", 0.6462, 0.6138, 0.6661], ["O", 0.7578, 0.2893, 0.8714], ["O", 0.3161, 0.0555, 0.0343], ["O", 0.6122, 0.2143, 0.4105], ["Y", 0.8603, 0.8422, 0.1702], ["Y", 0.6432, 0.9815, 0.0806], ["O", 0.6936, 0.5079, 0.1813], ["Y", 0.3514, 0.6744, 0.6971], ["Y", 0.7067, 0.8868, 0.415], ["Y", 0.4741, 0.3583, 0.6837], ["O", 0.7239, 0.7963, 0.0375], ["Y", 0.6923, 0.3554, 0.0369], ["O", 0.6101, 0.1613, 0.0246], ["Y", 0.1609, 0.9649, 0.7174], ["Y", 0.5015, 0.6795, 0.4185], ["O", 0.0278, 0.4815, 0.5321], ["Y", 0.8878, 0.5073, 0.1686], ["O", 0.5312, 0.9959, 0.8235], ["O", 0.1058, 0.1443, 0.1115], ["Y", 0.9276, 0.1359, 0.1758], ["O", 0.0015, 0.9548, 0.2238], ["O", 0.843, 0.0371, 0.0334], ["O", 0.1902, 0.579, 0.6513], ["O", 0.0868, 0.9876, 0.522], ["Y", 0.3599, 0.4027, 0.3914], ["Y", 0.0054, 0.6114, 0.6917], ["O", 0.3666, 0.7322, 0.8856], ["O", 0.328, 0.3556, 0.5673], ["O", 0.0142, 0.075, 0.7567], ["O", 0.235, 0.9579, 0.2966], ["O", 0.4769, 0.2985, 0.8658], ["Y", 0.401, 0.8589, 0.2073], ["O", 0.517, 0.5207, 0.0136], ["O", 0.1628, 0.4374, 0.3652], ["O", 0.0382, 0.2255, 0.3169], ["Y", 0.6044, 0.1679, 0.8363], ["Y", 0.5476, 0.7051, 0.9702], ["O", 0.7274, 0.9548, 0.2444], ["O", 0.6756, 0.6659, 0.8398], ["O", 0.5497, 0.1813, 0.6541], ["O", 0.9899, 0.4313, 0.7555], ["O", 0.317, 0.8649, 0.6974], ["O", 0.6451, 0.4255, 0.6485], ["O", 0.0138, 0.2485, 0.9431], ["Y", 0.8369, 0.6715, 0.9418], ["O", 0.1309, 0.6851, 0.3269], ["Y", 0.3723, 0.9333, 0.9021], ["Hf", 0.6891, 0.1446, 0.5488], ["O", 0.2294, 0.7753, 0.1131], ["Y", 0.3578, 0.4414, 0.9288], ["O", 0.5001, 0.7077, 0.6029], ["Y", 0.8617, 0.6303, 0.4568], ["O", 0.1998, 0.5499, 0.9826], ["O", 0.8536, 0.4862, 0.9844], ["O", 0.5512, 0.3341, 0.1803], ["Y", 0.1987, 0.1773, 0.9234], ["O", 0.5043, 0.8633, 0.3664], ["O", 0.535, 0.4851, 0.3668], ["Y", 0.1939, 0.5892, 0.176], ["O", 0.5911, 0.0034, 0.5243], ["O", 0.8096, 0.2949, 0.1781], ["O", 0.7893, 0.1597, 0.6984], ["O", 0.4762, 0.6808, 0.2118], ["Y", 0.1781, 0.3033, 0.1954], ["O", 0.0838, 0.244, 0.5425], ["O", 0.8304, 0.5775, 0.6385], ["Hf", 0.5121, 0.5141, 0.1859], ["O", 0.3237, 0.224, 0.3048], ["O", 0.3385, 0.4716, 0.204], ["Y", 0.1639, 0.3765, 0.6579], ["O", 0.3294, 0.5957, 0.4547], ["O", 0.2096, 0.3494, 0.8328], ["O", 0.165, 0.9179, 0.9112], ["Y", 0.1797, 0.7311, 0.9374], ["O", 0.0637, 0.4448, 0.1392], ["O", 0.2895, 0.0825, 0.7764], ["Y", 0.0455, 0.4291, 0.9368], ["O", 0.346, 0.071, 0.5072]]}, "structure_after_r2scan": {"lattice_angstrom": [[11.16, -0.318, 0.25], [-0.318, 11.55, -0.016], [0.25, -0.016, 12.161]], "sites_fractional": [["Hf", 0.9752, 0.3429, 0.4323], ["O", 0.883, 0.4659, 0.3482], ["Y", 0.8183, 0.3707, 0.6929], ["Y", 0.7009, 0.3596, 0.3206], ["Y", 0.8937, 0.1328, 0.8837], ["O", 0.5036, 0.8784, 0.0425], ["O", 0.0237, 0.7345, 0.8222], ["Y", 0.0791, 0.831, 0.3619], ["O", 0.7821, 0.0633, 0.4756], ["O", 0.5042, 0.0467, 0.2072], ["O", 0.0298, 0.6953, 0.5041], ["Y", 0.4088, 0.0144, 0.6519], ["O", 0.9819, 0.7069, 0.0631], ["O", 0.7006, 0.7349, 0.4416], ["O", 0.7983, 0.3051, 0.491], ["Y", 0.9227, 0.0749, 0.5898], ["Y", 0.1636, 0.1097, 0.4188], ["Y", 0.1712, 0.983, 0.1217], ["Hf", 0.168, 0.5686, 0.4629], ["Y", 0.4448, 0.2006, 0.1165], ["O", 0.2952, 0.3127, 0.051], ["Y", 0.4396, 0.0745, 0.3789], ["O", 0.9182, 0.7139, 0.2922], ["O", 0.4487, 0.5303, 0.7737], ["Y", 0.6291, 0.5939, 0.6903], ["O", 0.7786, 0.2861, 0.8732], ["O", 0.3304, 0.0691, 0.0314], ["O", 0.5605, 0.2439, 0.4177], ["Y", 0.8677, 0.8292, 0.1617], ["Y", 0.6541, 0.9991, 0.0875], ["O", 0.7195, 0.5116, 0.18], ["Y", 0.3472, 0.678, 0.7084], ["Y", 0.68, 0.9166, 0.4056], ["Y", 0.4364, 0.3496, 0.7014], ["O", 0.7364, 0.7793, 0.0363], ["Y", 0.7255, 0.3487, 0.0474], ["O", 0.6136, 0.1656, 0.0149], ["Y", 0.127, 0.9291, 0.7679], ["Y", 0.5038, 0.6785, 0.4224], ["O", 0.0155, 0.4634, 0.5474], ["Y", 0.9193, 0.5482, 0.1781], ["O", 0.5265, 0.0011, 0.8073], ["O", 0.0983, 0.1526, 0.1187], ["Y", 0.917, 0.1166, 0.1982], ["O", 0.0086, 0.9431, 0.2263], ["O", 0.8509, 0.0409, 0.0362], ["O", 0.1915, 0.5752, 0.6391], ["O", 0.0424, 0.9704, 0.4846], ["Y", 0.3845, 0.381, 0.4008], ["Y", 0.0042, 0.6201, 0.677], ["O", 0.3715, 0.7423, 0.8861], ["O", 0.3117, 0.3475, 0.5691], ["O", 0.9654, 0.022, 0.7537], ["O", 0.2472, 0.9623, 0.2974], ["O", 0.4522, 0.2839, 0.8731], ["Y", 0.4054, 0.8589, 0.2086], ["O", 0.5205, 0.5384, 0.0263], ["O", 0.1543, 0.4161, 0.3787], ["O", 0.0259, 0.2169, 0.3267], ["Y", 0.6029, 0.1785, 0.8274], ["Y", 0.5564, 0.7154, 0.9646], ["O", 0.752, 0.9622, 0.2395], ["O", 0.6892, 0.6681, 0.8391], ["O", 0.5207, 0.1866, 0.6602], ["O", 0.9898, 0.4543, 0.7725], ["O", 0.2865, 0.8542, 0.6936], ["O", 0.634, 0.4021, 0.6831], ["O", 0.046, 0.2397, 0.9091], ["Y", 0.8533, 0.6708, 0.9297], ["O", 0.1822, 0.6739, 0.3301], ["Y", 0.3802, 0.9354, 0.9103], ["Hf", 0.6584, 0.1746, 0.5426], ["O", 0.2438, 0.786, 0.1192], ["Y", 0.3721, 0.4535, 0.9344], ["O", 0.5049, 0.6964, 0.6033], ["Y", 0.8501, 0.6261, 0.4481], ["O", 0.2123, 0.5534, 0.9799], ["O", 0.8791, 0.4921, 0.9996], ["O", 0.566, 0.3406, 0.1761], ["Y", 0.2358, 0.1931, 0.9178], ["O", 0.4918, 0.8626, 0.3668], ["O", 0.5613, 0.4957, 0.3629], ["Y", 0.2475, 0.5957, 0.1798], ["O", 0.5573, 0.0239, 0.5132], ["O", 0.8102, 0.2733, 0.1844], ["O", 0.7695, 0.1736, 0.6822], ["O", 0.4558, 0.6734, 0.2188], ["Y", 0.178, 0.3102, 0.2056], ["O", 0.0419, 0.2299, 0.5551], ["O", 0.8179, 0.5744, 0.6287], ["Hf", 0.5331, 0.5169, 0.1914], ["O", 0.3163, 0.2153, 0.3059], ["O", 0.3552, 0.4527, 0.2259], ["Y", 0.1443, 0.3701, 0.6611], ["O", 0.3433, 0.565, 0.456], ["O", 0.2394, 0.363, 0.8137], ["O", 0.1618, 0.9195, 0.9413], ["Y", 0.1588, 0.7308, 0.9647], ["O", 0.0852, 0.4617, 0.1489], ["O", 0.2721, 0.0686, 0.7848], ["Y", 0.0568, 0.4246, 0.9413], ["O", 0.309, 0.0751, 0.5154]]}, "run_times": ["r²SCAN and HSE06 on the channel's crystal in our DFT code (8 atoms): 227 s on 16 vCPUs (AMD EPYC).", "melt, quench and vibrations of the glass with PET-MAD, 6 runs (102 atoms): 1,525 to 1,653 s each on 4 vCPUs (AMD EPYC).", "r²SCAN relaxation of the glass in our DFT code, 6 runs (102 atoms): 103 to 610 s each on 16 vCPUs (AMD EPYC, Intel Xeon).", "levels of the glass in our DFT code, once with HSE06 and twice with dielectric-dependent PBE0, 6 runs (102 atoms): 237 to 523 s each on 16 vCPUs (AMD EPYC).", "melt and quench of the insulator on the channel with PET-MAD, 10 runs (224 atoms): 511 to 1,860 s each on 16 vCPUs (AMD EPYC, Intel Xeon).", "r²SCAN relaxation of the stack in our DFT code, 10 runs (224 atoms): 232 to 543 s each on 16 vCPUs (AMD EPYC, Intel Xeon)."]}